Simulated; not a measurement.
{"formula": "AlMoO(PO4)2", "space_group": "P4/ncc", "property": "vacancy", "of": {"defect": "O vacancy", "site": ["O", "4c", 0.25, 0.25, 0.4793], "charge": 0}, "method": {"name": "r²SCAN+U (U = 2.7 eV on Mo) supercell, relaxed in a fixed cell", "program": "dft", "known_error": ""}, "notes": ["It is in an antiferromagnetic supercell of 104 atoms that repeats every 12.4 Å.", "With a U, the energy of elemental O has a shift that is fitted to measured formation enthalpies.", "In the compound the chemical potential of O is at most its element's, and wherever it is lower, the vacancy costs less by as much.", "Only the neutral defect was calculated, though in a crystal with a gap a charged one may cost less.", "An element's sites are numbered in the order in which the structure lists them.", "The remaining notes are on the crystal's structure and ground state.", "The gap in r²SCAN+U may be too narrow, but a U on Mo or W can also open a gap in a crystal that is really a metal.", "r²SCAN+U can choose the wrong magnetic order, or give one to a crystal that really has none.", "A U can give moments to a compound with one d electron that really has none, as it does the metal SrVO₃, and VO₂, whose ions really pair."], "caution": "Some of these results are doubtful; see the notes after them.", "structure": {"origin_choice": 2, "cell": {"a": 8.812, "c": 8.718}, "sites": [["Al", "4b", 0.75, 0.25, 0], ["Mo", "4c", 0.25, 0.25, 0.1708], ["P", "8f", 0.0651, 0.9349, 0.25], ["O", "4c", 0.25, 0.25, 0.4793], ["O", "16g", 0.085, 0.1067, 0.2265], ["O", "16g", 0.1178, 0.6512, 0.6084]], "relaxed_in": "r²SCAN+U (U = 2.7 eV on Mo)", "starting_structure": "a measured one from the Crystallography Open Database"}, "values": {"formation_energy_with_its_atom_put_in_its_element_eV": 2.64, "element_as": "O₂'s fitted energy", "change_of_net_moment_muB": 2.0}, "ground_state": {"method": "r²SCAN+U", "program": "dft", "energy_above_hull_meV_per_atom": 0, "magnetic_order": "antiferromagnetic"}, "notes_on_the_results": {"notes": ["Those differ slightly, which adds to the error of any difference between the runs, and can by itself fail a check.", "Of the sites that DFT relaxed, the cheapest is O1.", "Relaxing moves the nearest atom, Mo, by 1.14 Å outwards. The distances that shorten by 0.4 Å or more, to under 3.6 Å, are 1 Mo–O from 2.69 to 1.69 Å, 1 Mo–O from 2.69 to 2.08 Å and 4 Mo–O from 3.87 to 3.46 Å.", "The crystal's gap in r²SCAN+U is 3.11 eV, and the vacancy leaves 3.0 electrons in it, about 0.7 eV above the valence band, and 2.0 empty states in it, about 2.6 eV above the valence band. Further empty levels lie down to about 0.1 eV under the conduction band.", "Taken as a simple anion's, the vacancy frees two electrons. A U can hold them on single atoms, so relaxations were started with them on chosen atoms, and with none chosen. In the lowest, they go mainly to 1 Mo at 6.0 Å from the empty site. The moment within that atom's sphere is 1.6 μB, against 0.4 in the crystal. Of the three starts, two ended in that state. The start on 1 Mo at 1.7 Å and 1 Mo at 2.7 Å ended with them partly on 1 Mo at 1.7 Å, 1.80 eV higher. Other placements may be lower.", "A learned potential (PET-OMat) gave DFT its first guesses, and found no other low minimum by pushing the atoms around this vacancy. Also relaxed: O2, 2.26 eV higher (its largest move is O's 0.45 Å and its shortest new contact is Mo–P at 2.80 Å). A further site was relaxed only with that potential, which puts O3 higher, though it can misrank them."]}, "run_times": {"this_property": ["The learned potential PET-OMat, relaxations of a supercell with a vacancy (103 atoms, 3 defect positions): 4.5 min on 16 vCPUs (AMD EPYC).", "r²SCAN+U relaxation in a fixed cell, 5 runs (2×2×2 k-mesh, spin-polarised): from 2.5 min (104 atoms, 8 steps) to 9.2 min (103 atoms, 19 steps) on 16 vCPUs (Intel Xeon), summing to 21 min.", "r²SCAN+U relaxation in a fixed cell, 2 runs (103 atoms, 2×2×2 k-mesh, spin-polarised): 18 min (9 steps) and 35 min (20 steps) on 16 vCPUs (Intel Xeon).", "r²SCAN+U single point, 3 runs (spin-polarised): from 22 s (52 atoms, 16 k-points) to 74 s (103 atoms, 16 k-points) on 16 vCPUs (Intel Xeon), summing to 2.0 min.", "Together these used 22 vCPU-hours.", "Its runs, timed or not, include those on the perfect crystal, but not any shared ones behind its element's energy."]}}